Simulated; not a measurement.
{"formula": "Rb2MnO3", "space_group": "Cmcm", "property": "magnetic ground state among collinear orders", "method": {"name": "r²SCAN+U (U = 1.7 eV on Mn)", "program": "dft", "known_error": "On oxides and halides with a U in our tests, it told rightly whether a magnet has a net moment or is an antiferromagnet in 158 of 184, missed measured ordered moments by 0.3 μB on average, and gave an order to 10 of 11 that really have none. Its competing phases and elements may have used any of our builds. Put on one zero, their energies agreed within 0.13 meV per atom in nine of ten, but about one magnetic run in fifty ended in another state."}, "notes": ["The moments are spins alone, and a site's is that within a sphere whose radius is about 0.4 of its atom's shortest bond.", "A label such as O1 counts that element's sites, in the structure's order.", "In our tests on oxides, the gap in r²SCAN with a U missed measured ones by 0.5 eV on average, and was about as often too wide as too narrow."], "caution": "Some of these results are doubtful; see the notes after them.", "structure": {"cell": {"a": 10.313, "b": 7.196, "c": 5.425}, "sites": [["Rb", "8g", 0.1621, 0.1481, 0.25], ["Mn", "4c", 0, 0.5642, 0.25], ["O", "4c", 0, 0.8085, 0.25], ["O", "8e", 0.3799, 0, 0]], "relaxed_in": "r²SCAN+U (U = 1.7 eV on Mn)", "starting_structure": "a calculated one from the Alexandria database"}, "values": {"magnetic_order": "antiferromagnetic", "kind_of_order_is_decided_in_this_method": true, "net_moment_μB_per_formula_unit": 0.0, "site_moments_μB": {"Mn": [2.41, -2.41], "O1": [0.04, -0.04]}, "list_of_orders": [{"order": "spins opposed in all of the Mn–Mn pairs at 2.86 Å and half at 6.29 Å", "energy_meV_per_magnetic_atom": -10.7}, {"order": "the ground state's order (spins opposed in all of the Mn–Mn pairs at 2.86 Å and none at 6.29 Å)", "energy_meV_per_magnetic_atom": -10.6}, {"order": "spins opposed in all of the Mn–Mn pairs at 2.86 Å and all at 6.29 Å", "energy_meV_per_magnetic_atom": -10.3}, {"order": "spins opposed in half of the Mn–Mn pairs at 2.86 Å and all at 6.29 Å", "energy_meV_per_magnetic_atom": -7.7}, {"order": "parallel spins", "energy_meV_per_magnetic_atom": 0}]}, "ground_state": {"method": "r²SCAN+U", "program": "dft", "energy_above_hull_meV_per_atom": 39}, "notes_on_the_results": {"notes": ["By their coarse meshes of k-points, the list's energies can be several meV off.", "Spins are opposed in all of the Mn–Mn pairs at 2.87 Å. The spins form alternating (001) layers, 2.7 Å apart.", "This is the lowest state found from ten collinear starts. The list's distances and energies, per Mn, are from rougher runs with fewer k-points, on the structure relaxed from parallel spins. With the two compared states relaxed and with the full k-points, this state lies 11.5 meV per Mn below parallel spins. The order that is lowest in the list has no final run to set against this one, so the pattern of the opposed spins is in doubt. The list leaves out further states, from −7.7 up."]}}